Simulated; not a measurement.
{"formula": "La8IrSe4S3", "space_group": "R-3m", "property": "relaxed structure and formation energy", "method": {"name": "r²SCAN+rVV10", "program": "dft", "known_error": "On compounds with a large volume per atom in our tests, it missed measured formation enthalpies by 0.06 eV per atom and volumes by 1.7% on average. Its competing phases and elements may have used any of our builds. Put on one zero, their energies agreed within 0.13 meV per atom in nine of ten, but about one magnetic run in fifty ended in another state."}, "notes": ["A learned potential took the relaxation's first steps, and DFT finished it. No distortion of lower symmetry was looked for, except any that an order of spins or orbitals brings, so the crystal may be unstable against one.", "The values with spin–orbit coupling rest on a further run, with no atom moved. All the others leave it out.", "The hull is built from a list of measured and predicted phases of these elements, in the same method. Most of those were relaxed by a learned potential and then loosely by DFT, which in a few left the potential's cell as it was.", "In our tests the cohesive energies of 22 transition metals missed by 0.4 eV per atom on average, and a compound carries its elements' errors in proportion.", "The states at the Fermi level are averaged over about 0.1 eV.", "A label such as La1 counts that element's sites, in the structure's order.", "The formation energy is relative to double hcp La, fcc Ir, trigonal Se and orthorhombic S₈.", "Our list of phases has no other structure of this formula, so none was compared."], "structure": {"cell": {"a": 8.461, "c": 20.969}, "sites": [["La", "6c", 0, 0, 0.2546], ["La", "18h", 0.1632, 0.8368, 0.0776], ["Ir", "3a", 0, 0, 0], ["Se", "3b", 0, 0, 0.5], ["Se", "9d", 0.5, 0, 0.5], ["S", "9e", 0.5, 0, 0]], "relaxed_in": "r²SCAN+rVV10", "before_relaxation": {"source": "a calculated one from the Alexandria database", "space_group": "R-3m", "cell": {"a": 8.489, "c": 21.023}, "sites": [["La", "6c", 0, 0, 0.2548], ["La", "18h", 0.164, 0.836, 0.0779], ["Ir", "3a", 0, 0, 0], ["Se", "3b", 0, 0, 0.5], ["Se", "9d", 0.5, 0, 0.5], ["S", "9e", 0.5, 0, 0]]}}, "values": {"formation_energy_eV_per_atom": -2.165, "energy_above_hull_meV_per_atom": 0, "cohesive_energy_eV_per_atom": 6.01, "band_gap_eV": 0.0, "states_at_fermi_level_per_eV_per_atom": 0.51, "unenhanced_sommerfeld_coefficient_mJ_per_K2_per_mol_of_atoms": 1.21, "density_g_per_cm3": 6.57, "volume_Å3_per_atom": 27.08, "magnetic_order": "none", "formation_energy_with_spin_orbit_eV_per_atom": -2.162, "band_gap_with_spin_orbit_eV": 0.0, "states_at_fermi_level_with_spin_orbit_per_eV_per_atom": 0.59, "dimensions_of_bonding": 3, "is_polar": false, "nearest_neighbours_Å": {"La–Ir": 2.89, "La–S": 2.95, "La–Se": 3.05}, "neighbours": {"La1": "3 S at 2.95 Å and 3 Se at 3.06 Å [LaS₃Se₃ octahedron]", "La2": "1 Ir at 2.89 Å, 2 S at 2.96 Å and 3 Se (2 at 3.05 and 1 at 3.12 Å)", "Ir": "6 La at 2.89 Å [octahedron]", "Se1": "6 La at 3.12 Å", "Se2": "6 La (4 at 3.05 and 2 at 3.06 Å)", "S": "6 La (2 at 2.95 and 4 at 2.96 Å)"}, "lowest_mixture_of_other_formulas": [{"formula": "La6IrSe5", "space_group": "C2/m", "share_of_atoms": 0.536, "formation_energy_eV_per_atom": -2.033, "structure_is_from": "Alexandria"}, {"formula": "LaS", "space_group": "Fm-3m", "share_of_atoms": 0.357, "formation_energy_eV_per_atom": -2.466, "structure_is_from": "the Materials Project"}, {"formula": "La6Ir2Se3S", "space_group": "C2/m", "share_of_atoms": 0.107, "formation_energy_eV_per_atom": -1.802, "structure_is_from": "Alexandria"}], "energy_above_that_mixture_meV_per_atom": -2}, "notes_on_the_results": {"notes": ["Through its 3 Se and 3 S, La1 shares edges with 12 La, and corners with 6 La (La–S/Se–La 180°). Through its 3 Se and 2 S, La2 shares edges with 8 La, and corners with 9 La (La–S/Se–La 85 to 180°). That count leaves out Ir.", "The relaxed crystal is itself among the listed phases, one from Alexandria.", "No lower state came from starting with parallel or opposed spins."]}, "run_times": {"relaxation_and_ground_state": ["The learned potential PET-MAD, first guess at the structure, which DFT may not use (16 atoms): 11 s on 4 vCPUs (AMD EPYC).", "r²SCAN+rVV10 single point, 3 runs (16 atoms): from 15 s (98 k-points, light settings) to 37 s (3×3×3 k-mesh, spin-polarised) on 4 vCPUs (AMD EPYC), summing to 71 s.", "r²SCAN+rVV10 single point, 9 runs: from 13 s (16 atoms, 108 k-points, spin-polarised, light settings) to 35 s (32 atoms, 49 k-points, spin-polarised, light settings) on 16 vCPUs (AMD EPYC), summing to 3.8 min.", "r²SCAN+rVV10 relaxation (16 atoms, 108 k-points, 4 steps): 14 s on 16 vCPUs (AMD EPYC).", "r²SCAN+rVV10 single point with band energies (16 atoms, 5×5×5 k-mesh, bands at 65 k-points): 22 s on 16 vCPUs (AMD EPYC).", "r²SCAN+rVV10 single point with density of states (16 atoms, 50 k-points, 400-point k-mesh for the density of states): 16 s on 16 vCPUs (AMD EPYC).", "r²SCAN+rVV10+SOC single point with density of states (16 atoms, 50 k-points, 400-point k-mesh for the density of states): 54 s on 16 vCPUs (AMD EPYC).", "Together these used 95 vCPU-minutes."]}}